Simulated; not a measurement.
{"material": "amorphous Si₆₃Al₁₆B₁₄Zr₇ oxide", "family": "silicate glasses and oxynitrides", "design": {"base": "Si", "second": "B", "second_percent": 14, "third": "Al", "third_percent": 16, "fourth": "Zr", "fourth_percent": 7, "nitrogen": 0}, "nominal_atomic_percent": {"Al": 5.61, "B": 4.91, "O": 64.91, "Si": 22.11, "Zr": 2.46}, "method": "One cell of this glass, which learned potentials quenched from the melt and DFT then relaxed. One cell's values scatter about the glass's. Springs kept the hot anions from pairing. So fast a quench leaves more disorder than a real glass has, and the composition may really crystallise or unmix. VASP then calculated the cells in r²SCAN+rVV10 at one k-point, without spin. A learned potential proposes how the ions follow a strain or a field, and directions in which it slides are pinned. That can leave one cell's modulus a fifth too high. The moduli are Voigt's averages, an upper bound. Neighbours are counted within 1.32 times the cation's usual distance to its three nearest anions, and their means are over the cations. The mean bond length averages each kind of bond's median. The formation energy is from the elements' crystals and molecules, with no correction. The electrons' responses are plain r²SCAN's. The spectrum is of independent electrons on a finer mesh, with the empty bands raised by HSE06's shift. Tauc's line is fitted where α is 30,000 to 100,000 per cm, and no gap is given where it ends well below the cells' lowest transitions. The index is at 633 nm, from ε∞ in a finite field, with that spectrum's dispersion.", "check_against_measurements": {"summary": "Against measurements on dense films and bulk glasses of oxides and oxynitrides, this method's mean error, and its root-mean-square error in a change, were: density 1% low and 5% (45 cases); Young's modulus 18% low and 21% (29 cases); index 1% high and 3% (34 cases); dielectric constant κ 3% low and 37% (76 cases); Tauc gap 13% low and 23% (31 cases, and 1 with no value). Over amorphous materials of all sorts, they were 1% high and 2% for 50 bond lengths, and 1% high and 13% for 53 coordination numbers. No formation energy or thermal conductivity was compared.", "properties": {"density": {"bar": "met", "least_change_taken_as_resolved": "12%"}, "Young's modulus": {"bar": "missed, with an error in a change of 21% (23% among films), against a bar of 11% and 64% for predicting no change", "least_change_taken_as_resolved": "26%"}, "refractive index": {"bar": "missed, with an error in a change of 4.1% among films, against a bar of 3.5% and 19% for predicting no change", "least_change_taken_as_resolved": "7%"}, "dielectric constant κ": {"bar": "missed, with an error in a change of 37% (45% among films), against a bar of 15% and 90% for predicting no change", "least_change_taken_as_resolved": "57%"}, "Tauc gap": {"bar": "missed, with an error in a change of 23%, against a bar of 9% and 39% for predicting no change", "least_change_taken_as_resolved": "26%"}, "mean bond length": {"bar": "missed, with an error in a change of 2.7% among films, against a bar of 2% and 22% for predicting no change", "least_change_taken_as_resolved": "4%"}, "mean coordination number": {"bar": "missed, with an error in a change of 13% (15% among films), against a bar of 10% and 69% for predicting no change", "least_change_taken_as_resolved": "17%"}}}, "atoms_in_the_cell": {"Al": 5, "B": 5, "O": 65, "Si": 22, "Zr": 3}, "density_g_per_cm3": 2.416, "youngs_modulus_gpa": 55.724, "mean_coordination": 3.943, "mean_bond_length_angstrom": 1.65, "formation_energy_ev_per_atom": -2.959, "static_dielectric_constant": 4.451, "refractive_index": 1.52, "tauc_gap_ev": 5.851, "bulk_modulus_gpa": 38.402, "shear_modulus_gpa": 22.145, "electronic_dielectric_constant": 2.28, "hse06_gap_between_levels_at_gamma_ev": 6.389, "failures": [], "structure_from_the_learned_potential": {"cubic_cell_side_angstrom": 11.354, "positions_angstrom": {"Al": [[3.496, 4.651, 7.184], [7.642, 7.47, 7.208], [5.366, 0.777, 8.087], [10.522, 10.245, 2.3], [2.826, 4.773, 0.508]], "B": [[2.858, 7.055, 0.389], [10.354, 0.294, 0.063], [7.576, 5.825, 1.44], [0.923, 1.605, 6.5], [0.202, 4.42, 10.511]], "O": [[2.007, 7.923, 5.774], [11.257, 5.176, 9.387], [8.465, 4.486, 9.507], [10.367, 9.146, 9.924], [10.476, 3.784, 11.11], [2.8, 3.58, 8.322], [2.606, 8.352, 0.16], [5.27, 7.842, 9.579], [3.853, 9.852, 5.459], [7.499, 5.755, 7.573], [8.529, 8.071, 0.058], [0.39, 2.433, 3.267], [7.086, 9.416, 1.91], [11.107, 9.256, 5.554], [9.679, 10.823, 0.869], [6.533, 0.964, 9.404], [7.409, 3.45, 5.596], [5.836, 10.619, 0.028], [3.615, 8.651, 7.758], [8.005, 2.812, 0.131], [2.245, 1.705, 10.21], [1.549, 2.509, 5.7], [8.525, 7.502, 5.717], [3.592, 6.202, 10.761], [1.699, 10.204, 6.979], [6.292, 5.45, 1.439], [6.024, 1.341, 6.582], [6.493, 3.009, 2.283], [4.974, 4.753, 3.565], [6.32, 3.489, 8.022], [7.422, 0.681, 1.521], [2.939, 3.278, 3.74], [3.709, 1.125, 8.123], [8.998, 4.984, 4.208], [2.526, 10.949, 0.545], [2.384, 0.759, 3.827], [4.21, 5.9, 8.123], [0.217, 0.863, 0.448], [1.1, 1.611, 7.846], [1.422, 4.286, 11.034], [4.744, 3.604, 5.97], [10.32, 0.19, 3.432], [11.214, 6.954, 4.405], [6.242, 8.422, 7.179], [9.178, 2.394, 2.395], [8.73, 7.601, 8.691], [5.385, 10.328, 8.738], [7.93, 6.927, 2.266], [10.009, 0.402, 10.072], [7.771, 9.859, 9.681], [2.456, 6.264, 1.38], [10.53, 10.542, 7.763], [9.511, 8.746, 2.647], [1.046, 10.75, 9.763], [4.179, 3.9, 1.123], [3.01, 5.206, 5.591], [8.583, 5.3, 0.712], [6.02, 5.35, 9.881], [9.731, 4.358, 6.682], [9.7, 2.437, 4.886], [3.095, 9.312, 2.537], [0.195, 0.622, 5.867], [5.314, 11.178, 2.672], [11.206, 6.974, 7.037], [0.633, 9.511, 1.75]], "Si": [[4.732, 6.31, 9.567], [3.868, 4.261, 4.63], [1.541, 0.443, 10.925], [10.243, 1.789, 3.489], [2.813, 9.151, 6.464], [0.178, 10.494, 6.506], [5.124, 8.768, 8.251], [6.194, 2.921, 6.481], [8.295, 8.427, 1.61], [5.424, 4.222, 2.079], [6.379, 10.83, 1.546], [1.758, 2.218, 4.096], [2.497, 2.033, 8.621], [8.983, 3.81, 5.336], [0.404, 7.73, 5.706], [8.903, 4.06, 11.046], [7.012, 4.754, 8.74], [10.852, 10.581, 9.33], [7.767, 2.228, 1.633], [6.502, 10.822, 9.935], [2.141, 9.506, 1.248], [8.838, 8.672, 9.933]], "Zr": [[9.294, 6.928, 4.07], [3.722, 10.707, 3.694], [10.004, 5.77, 8.015]]}}, "structure_relaxed_by_dft": {"cubic_cell_side_angstrom": 11.337, "positions_angstrom": {"Al": [[3.514, 4.664, 7.174], [7.628, 7.455, 7.177], [5.345, 0.764, 8.053], [10.506, 10.22, 2.294], [2.827, 4.747, 0.506]], "B": [[2.867, 7.029, 0.427], [10.36, 0.333, 0.076], [7.575, 5.798, 1.411], [0.904, 1.635, 6.517], [0.202, 4.391, 10.49]], "O": [[2.005, 7.936, 5.749], [11.227, 5.173, 9.381], [8.461, 4.457, 9.473], [10.347, 9.151, 9.924], [10.459, 3.727, 11.072], [2.818, 3.592, 8.311], [2.657, 8.335, 0.203], [5.258, 7.839, 9.597], [3.887, 9.849, 5.505], [7.496, 5.747, 7.561], [8.491, 8.056, 0.037], [0.379, 2.445, 3.271], [7.047, 9.381, 1.901], [11.09, 9.26, 5.527], [9.676, 10.846, 0.876], [6.489, 0.974, 9.386], [7.38, 3.463, 5.573], [5.795, 10.58, 0.013], [3.576, 8.629, 7.784], [7.972, 2.795, 0.121], [2.297, 1.703, 10.206], [1.525, 2.544, 5.71], [8.541, 7.461, 5.703], [3.612, 6.168, 10.779], [1.693, 10.213, 6.963], [6.296, 5.405, 1.413], [6.008, 1.333, 6.55], [6.492, 2.982, 2.302], [4.98, 4.752, 3.556], [6.304, 3.481, 8.005], [7.393, 0.658, 1.492], [2.922, 3.3, 3.746], [3.693, 1.128, 8.071], [8.986, 4.95, 4.149], [2.553, 10.936, 0.571], [2.373, 0.772, 3.866], [4.24, 5.898, 8.123], [0.251, 0.888, 0.454], [1.084, 1.645, 7.866], [1.424, 4.263, 11.015], [4.729, 3.608, 5.962], [10.327, 0.174, 3.437], [11.211, 6.937, 4.387], [6.202, 8.372, 7.168], [9.171, 2.358, 2.367], [8.708, 7.597, 8.666], [5.374, 10.309, 8.7], [7.911, 6.9, 2.239], [10.018, 0.437, 10.06], [7.759, 9.867, 9.65], [2.44, 6.226, 1.4], [10.519, 10.529, 7.762], [9.491, 8.73, 2.616], [1.059, 10.745, 9.765], [4.173, 3.87, 1.131], [3.026, 5.244, 5.591], [8.586, 5.283, 0.678], [6.036, 5.339, 9.88], [9.711, 4.362, 6.645], [9.654, 2.414, 4.867], [3.055, 9.303, 2.601], [0.177, 0.652, 5.878], [5.282, 11.162, 2.661], [11.183, 6.989, 7.029], [0.625, 9.496, 1.709]], "Si": [[4.742, 6.295, 9.579], [3.863, 4.284, 4.622], [1.575, 0.45, 10.925], [10.227, 1.771, 3.48], [2.804, 9.146, 6.474], [0.167, 10.495, 6.491], [5.097, 8.74, 8.248], [6.177, 2.918, 6.463], [8.265, 8.403, 1.595], [5.425, 4.197, 2.077], [6.343, 10.797, 1.53], [1.743, 2.241, 4.108], [2.503, 2.047, 8.613], [8.958, 3.802, 5.306], [0.398, 7.731, 5.689], [8.891, 4.026, 11.012], [7.008, 4.741, 8.723], [10.847, 10.582, 9.327], [7.751, 2.201, 1.623], [6.477, 10.81, 9.912], [2.151, 9.494, 1.268], [8.818, 8.671, 9.904]], "Zr": [[9.294, 6.894, 4.038], [3.719, 10.703, 3.737], [9.985, 5.762, 7.997]]}}, "run_times": ["melt and quench on the learned potential PET-MAD-S 1.6, 6 runs (97 to 102 atoms): 7,619 to 7,950 s each on 4 vCPUs (AMD EPYC).", "r²SCAN+rVV10 relaxation in VASP, 6 runs (97 to 102 atoms): 229 to 968 s each on 16 vCPUs (AMD EPYC, Intel Xeon).", "r²SCAN response to a field in VASP, 4 runs (97 to 102 atoms): 811 to 1,867 s each on 16 vCPUs (AMD EPYC, Intel Xeon).", "r²SCAN response to a field in VASP (again, by damped steps, as the Born charges had missed their sum rule), 4 runs (97 to 102 atoms): 2,405 to 2,876 s each on 16 vCPUs (AMD EPYC).", "r²SCAN+rVV10 force constants in VASP, 4 runs (97 to 102 atoms): 433 to 682 s each on 16 vCPUs (AMD EPYC).", "r²SCAN+rVV10 elastic constants in VASP, 6 runs (97 to 102 atoms): 586 to 856 s each on 16 vCPUs (Intel Xeon).", "HSE06 levels in VASP, 4 runs (97 to 102 atoms): 100 to 136 s each on 16 vCPUs (Intel Xeon).", "r²SCAN optical spectrum in VASP, 4 runs (97 to 102 atoms): 393 to 449 s each on 16 vCPUs (AMD EPYC, Intel Xeon)."]}